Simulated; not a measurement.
{"formula": "Fe2Ni3Rh3", "space_group": "Pmmm", "property": "relaxed structure and formation energy", "method": {"name": "r²SCAN", "program": "dft", "known_error": "On magnetic metals in our tests, it missed measured formation enthalpies by 0.08 eV per atom and volumes by 2% on average. Its competing phases and elements may have used any of our builds. Put on one zero, their energies agreed within 0.13 meV per atom in nine of ten, but about one magnetic run in fifty ended in another state."}, "notes": ["A learned potential took the relaxation's first steps, and DFT finished it. No distortion of lower symmetry was looked for, except any that an order of spins or orbitals brings, so the crystal may be unstable against one.", "The hull is built from a list of measured and predicted phases of these elements, in the same method. Most of those were relaxed by a learned potential and then loosely by DFT, which in a few left the potential's cell as it was.", "In our tests the cohesive energies of 22 transition metals missed by 0.4 eV per atom on average, and a compound carries its elements' errors in proportion.", "The states at the Fermi level are averaged over about 0.1 eV.", "A label such as Ni1 counts that element's sites, in the structure's order.", "The formation energy is relative to ferromagnetic bcc Fe, ferromagnetic fcc Ni and fcc Rh.", "Our list of phases has no other structure of this formula, so none was compared.", "r²SCAN puts the magnetic metals Cr, Fe and Co too low in energy beside many of their compounds, so one that has been made can seem unstable, most of all where that element is among its competing phases. In our tests, the formation energies of CoSb, Co₂P, Zr₂Co, HfCo₂, FeGe, FeSi and Cr₃Si lay about 0.1 to 0.2 eV per atom above measured ones, but those of Pt's alloys with Cr or Fe (CrPt₃, FePt, FePt₃ and Fe₃Pt) lay about as far below.", "The calculation leaves out spin–orbit coupling, which is strong on Rh, and can change or remove the moments, and with them the order and any gap.", "r²SCAN can give a metal moments that are too large, or that the real one lacks, and can choose the wrong order."], "values": {"formation_energy_eV_per_atom": -0.112, "energy_above_hull_meV_per_atom": 20, "cohesive_energy_eV_per_atom": 5.06, "band_gap_eV": 0.0, "states_at_fermi_level_per_eV_per_atom": 0.65, "unenhanced_sommerfeld_coefficient_mJ_per_K2_per_mol_of_atoms": 1.52, "density_g_per_cm3": 10.03, "volume_Å3_per_atom": 12.34, "magnetic_order": "ferromagnetic", "kind_of_order_is_decided_in_this_method": true, "net_moment_μB_per_formula_unit": 10.81, "dimensions_of_bonding": 3, "is_polar": false, "nearest_neighbours_Å": {"Ni–Ni": 2.54, "Fe–Rh": 2.55, "Ni–Rh": 2.55}, "neighbours": {"Fe": "6 Rh (2 at 2.55, 2 at 2.60 and 2 at 2.61 Å) and 6 Ni (2 at 2.56 and 4 at 2.63 Å) [cuboctahedron]", "Ni1": "4 Ni at 2.54 Å, 4 Fe at 2.56 Å and 4 Rh at 2.63 Å [cuboctahedron]", "Ni2": "2 Ni at 2.54 Å, 6 Rh (2 at 2.55, 2 at 2.60 and 2 at 2.61 Å) and 4 Fe at 2.63 Å [cuboctahedron]", "Rh1": "4 Fe at 2.55 Å and 8 Ni (4 at 2.55 and 4 at 2.63 Å) [cuboctahedron]", "Rh2": "4 Fe at 2.60 Å, 4 Ni at 2.61 Å and 4 Rh at 2.63 Å [cuboctahedron]", "Rh3": "4 Ni at 2.60 Å, 4 Fe at 2.61 Å and 4 Rh at 2.63 Å [cuboctahedron]"}, "shortest_distances_of_other_pairs_Å": {"Fe–Fe": 3.5}, "lowest_mixture_of_other_formulas": [{"formula": "FeNi2Rh", "space_group": "P4/mmm", "share_of_atoms": 0.75, "formation_energy_eV_per_atom": -0.135, "structure_is_from": "Alexandria"}, {"formula": "FeRh7", "space_group": "Fm-3m", "share_of_atoms": 0.167, "formation_energy_eV_per_atom": -0.065, "structure_is_from": "Alexandria"}, {"formula": "FeRh", "space_group": "Pm-3m", "share_of_atoms": 0.083, "formation_energy_eV_per_atom": -0.235, "structure_is_from": "the Materials Project"}], "energy_above_that_mixture_meV_per_atom": 20}, "structure": {"cell": {"a": 3.703, "b": 3.726, "c": 7.156}, "sites": [["Fe", "2q", 0, 0, 0.2448], ["Ni", "1e", 0, 0.5, 0], ["Ni", "2t", 0.5, 0.5, 0.2439], ["Rh", "1b", 0.5, 0, 0], ["Rh", "1d", 0.5, 0, 0.5], ["Rh", "1g", 0, 0.5, 0.5]], "relaxed_in": "r²SCAN", "before_relaxation": {"source": "a calculated one from the Alexandria database", "space_group": "Pmmm", "cell": {"a": 3.728, "b": 3.748, "c": 7.228}, "sites": [["Fe", "2q", 0, 0, 0.2446], ["Ni", "1e", 0, 0.5, 0], ["Ni", "2t", 0.5, 0.5, 0.2446], ["Rh", "1b", 0.5, 0, 0], ["Rh", "1d", 0.5, 0, 0.5], ["Rh", "1g", 0, 0.5, 0.5]]}}, "run_times": {"relaxation_and_ground_state": ["The learned potential PET-OMat, first guess at the structure, which DFT may not use (8 atoms): 8 s on 4 vCPUs (AMD EPYC).", "r²SCAN single point, 8 runs (8 atoms): from 10 s (100 k-points, spin-polarised) to 27 s (448 k-points, spin-polarised, light settings) on 4 vCPUs (AMD EPYC), summing to 2.6 min.", "r²SCAN single point, 17 runs (spin-polarised): from 12 s (16 atoms, 224 k-points, light settings) to 34 s (16 atoms, 500 k-points) on 16 vCPUs (AMD EPYC), summing to 5.9 min.", "r²SCAN relaxation, 5 runs (spin-polarised): from 16 s (8 atoms, 392 k-points, 5 steps) to 45 s (16 atoms, 462 k-points, 5 steps) on 16 vCPUs (AMD EPYC), summing to 2.4 min.", "r²SCAN single point with band energies (8 atoms, 900 k-points, bands at 373 k-points, spin-polarised): 21 s on 16 vCPUs (AMD EPYC).", "Together these used 2.5 vCPU-hours."]}}